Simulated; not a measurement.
{"material": "amorphous Si₇₆H₁₀N₇O₇ at 2.179 g/cm³", "family": "covalent amorphous films", "design": {"base": "Si", "second": "N", "second_percent": 7, "third": "O", "third_percent": 7, "fourth": "H", "fourth_percent": 10, "packing": 92}, "nominal_atomic_percent": {"H": 10.0, "N": 7.0, "O": 7.0, "Si": 76.0}, "method": "One cell of this glass, which learned potentials quenched from the melt and DFT then relaxed. One cell's values scatter about the glass's. Springs hindered gas molecules from forming while it was hot, and O from bonding to C or H. The density is an input. So fast a quench leaves far more dangling bonds than a real film has, and the composition may really crystallise or unmix. VASP then calculated the cells in r²SCAN+rVV10 at one k-point, without spin. A cell counts as relaxed if no force is over 0.15 eV/Å. A learned potential proposes how the ions follow a strain or a field, and directions in which it slides are pinned. That can leave one cell's modulus a fifth too high. The moduli are Voigt's averages, an upper bound. Neighbours are counted within 0.4 Å of the sum of their covalent radii but not across four-membered rings, and their means are over the atoms other than hydrogen. The mean bond length averages each kind of bond's median, and leaves out bonds to hydrogen. The formation energy is from the elements' crystals and molecules, whose runs had their own cutoff and k-meshes, with no correction. The electrons' responses are plain r²SCAN's. The spectrum is of independent electrons on a finer mesh, with the empty bands raised by HSE06's shift. The index is at 633 nm, from ε∞ in a finite field, with that spectrum's dispersion. A defect's absorption can pull a cell's index below √ε∞.", "check_against_measurements": {"summary": "Against measurements on deposited films, at their measured densities, this method's mean error, and its root-mean-square error in a change, were: Young's modulus 15% high and 31% (9 cases, and 4 with no value); index 31% high and 76% (10 cases, and 7 with no value); dielectric constant κ 4% low and 23% (13 cases, and 1 with no value). Over amorphous materials of all sorts, they were 1% high and 2% for 50 bond lengths, and 1% high and 13% for 53 coordination numbers. The index did no better than predicting no change. No formation energy or thermal conductivity was compared.", "properties": {"Young's modulus": {"bar": "missed, with an error in a change of 31%, against a bar of 22% and 143% for predicting no change", "least_change_taken_as_resolved": "37%"}, "dielectric constant κ": {"bar": "missed, with an error in a change of 23%, against a bar of 15% and 40% for predicting no change", "least_change_taken_as_resolved": "27%"}, "mean bond length": {"bar": "missed, with an error in a change of 2.7% among films, against a bar of 2% and 22% for predicting no change", "least_change_taken_as_resolved": "4%"}, "mean coordination number": {"bar": "missed, with an error in a change of 13% (15% among films), against a bar of 10% and 69% for predicting no change", "least_change_taken_as_resolved": "17%"}}, "failed": {"refractive index": "an error in a change of 76%, against a bar of 3.5% and 18% for predicting no change"}}, "atoms_in_the_cell": {"H": 10, "N": 8, "O": 7, "Si": 80}, "density_g_per_cm3": 2.179, "youngs_modulus_gpa": 96.242, "mean_coordination": 3.758, "mean_bond_length_angstrom": 2.227, "formation_energy_ev_per_atom": -0.172, "pressure_gpa": -0.746, "static_dielectric_constant": 12.569, "refractive_index": 3.622, "bulk_modulus_gpa": 60.992, "shear_modulus_gpa": 38.901, "electronic_dielectric_constant": 10.478, "hse06_gap_between_levels_at_gamma_ev": 0.958, "failures": [], "structure_from_the_learned_potential": {"cubic_cell_side_angstrom": 12.365, "positions_angstrom": {"H": [[0.696, 10.494, 11.276], [0.022, 0.63, 3.618], [3.159, 10.223, 10.417], [11.502, 10.717, 2.743], [4.892, 8.1, 1.083], [10.072, 0.966, 0.095], [1.063, 0.883, 1.411], [8.65, 12.064, 12.114], [4.083, 1.658, 4.231], [8.793, 1.022, 10.021]], "N": [[2.284, 8.586, 12.097], [12.29, 6.974, 4.251], [1.634, 4.969, 2.83], [0.834, 7.35, 1.684], [2.782, 7.224, 3.779], [4.761, 8.176, 10.726], [11.778, 8.249, 11.911], [4.751, 10.35, 0.056]], "O": [[6.873, 0.411, 2.101], [4.678, 1.824, 1.454], [0.226, 0.649, 9.126], [5.907, 0.42, 11.989], [7.019, 2.592, 0.553], [10.854, 11.996, 7.268], [10.934, 11.237, 9.793]], "Si": [[4.119, 3.336, 0.958], [6.245, 4.776, 7.205], [5.167, 9.605, 3.683], [6.119, 1.036, 7.971], [2.899, 11.931, 5.642], [11.553, 7.465, 1.087], [2.94, 3.517, 6.302], [10.334, 0.641, 6.056], [0.836, 9.019, 11.235], [11.838, 11.708, 8.526], [11.352, 6.973, 8.942], [3.164, 2.099, 9.703], [8.423, 6.792, 3.615], [2.38, 3.074, 11.734], [3.176, 8.659, 4.68], [7.008, 5.493, 11.33], [10.347, 4.094, 11.256], [1.273, 6.652, 3.193], [4.279, 6.308, 3.509], [3.375, 5.494, 9.575], [4.495, 0.167, 9.45], [6.843, 2.983, 4.318], [11.808, 8.554, 4.987], [1.098, 5.016, 6.711], [9.693, 10.151, 9.904], [9.429, 5.953, 5.652], [4.244, 3.708, 8.276], [8.967, 11.639, 4.64], [1.402, 9.972, 5.463], [2.33, 6.755, 7.926], [9.744, 3.683, 2.189], [0.362, 4.017, 2.099], [4.901, 6.482, 11.084], [1.113, 10.22, 7.799], [8.162, 3.897, 6.103], [7.695, 7.873, 9.219], [10.466, 10.044, 3.588], [11.364, 3.536, 3.885], [3.695, 9.327, 11.456], [5.684, 11.327, 11.225], [3.189, 11.278, 7.92], [9.705, 2.547, 7.313], [1.173, 1.791, 8.386], [7.0, 0.581, 3.753], [9.586, 8.369, 2.218], [5.587, 6.488, 5.607], [4.404, 3.083, 4.521], [0.922, 8.269, 8.997], [2.092, 7.032, 0.488], [11.748, 5.516, 5.134], [10.975, 5.203, 0.887], [12.117, 1.51, 4.791], [10.441, 8.093, 10.773], [8.318, 4.087, 9.996], [7.991, 5.729, 8.356], [6.384, 4.141, 0.756], [11.996, 4.893, 9.857], [4.002, 7.785, 6.654], [5.589, 9.489, 1.327], [9.027, 9.25, 7.872], [8.152, 1.912, 9.006], [8.061, 10.855, 11.468], [4.321, 6.518, 1.125], [12.046, 3.549, 7.982], [4.802, 9.682, 7.699], [6.907, 8.265, 4.721], [0.685, 2.162, 0.742], [5.8, 9.074, 9.659], [10.685, 2.298, 0.356], [1.712, 1.513, 6.112], [7.879, 9.115, 0.69], [6.131, 1.278, 0.944], [8.327, 7.432, 11.478], [6.201, 11.32, 6.79], [5.165, 11.721, 4.734], [7.62, 4.597, 2.723], [7.923, 10.042, 6.002], [3.268, 4.335, 2.871], [10.473, 7.712, 6.883], [1.636, 5.22, 11.136]]}}, "structure_relaxed_by_dft": {"cubic_cell_side_angstrom": 12.365, "positions_angstrom": {"H": [[0.702, 10.491, 11.251], [0.041, 0.608, 3.63], [3.171, 10.233, 10.432], [11.494, 10.724, 2.748], [4.949, 8.076, 1.07], [10.098, 0.976, 0.073], [1.114, 0.907, 1.431], [8.823, 12.035, 12.235], [4.129, 1.607, 4.219], [8.791, 0.979, 10.019]], "N": [[2.288, 8.585, 12.101], [12.273, 6.983, 4.217], [1.636, 4.973, 2.829], [0.844, 7.351, 1.674], [2.773, 7.229, 3.785], [4.754, 8.148, 10.769], [11.793, 8.23, 11.895], [4.794, 10.337, 0.054]], "O": [[6.874, 0.425, 2.105], [4.712, 1.871, 1.466], [0.226, 0.626, 9.146], [5.872, 0.397, 11.989], [7.05, 2.56, 0.509], [10.846, 11.998, 7.286], [10.928, 11.229, 9.814]], "Si": [[4.133, 3.356, 0.93], [6.17, 4.768, 7.17], [5.141, 9.608, 3.684], [6.06, 1.12, 7.877], [2.87, 11.916, 5.647], [11.557, 7.49, 1.086], [2.897, 3.52, 6.244], [10.33, 0.653, 6.088], [0.844, 9.015, 11.221], [11.836, 11.684, 8.541], [11.33, 6.965, 8.936], [3.176, 2.042, 9.665], [8.421, 6.822, 3.571], [2.408, 3.043, 11.69], [3.143, 8.681, 4.676], [7.049, 5.525, 11.314], [10.42, 4.148, 11.291], [1.275, 6.663, 3.188], [4.276, 6.326, 3.508], [3.394, 5.443, 9.504], [4.519, 0.124, 9.422], [6.831, 3.042, 4.315], [11.771, 8.547, 4.994], [1.067, 5.009, 6.671], [9.687, 10.152, 9.93], [9.439, 5.964, 5.573], [4.233, 3.629, 8.191], [8.964, 11.662, 4.656], [1.355, 9.961, 5.481], [2.307, 6.736, 7.911], [9.752, 3.685, 2.193], [0.371, 4.009, 2.092], [4.891, 6.459, 11.034], [1.096, 10.194, 7.814], [8.167, 3.95, 6.134], [7.682, 7.983, 9.246], [10.451, 10.078, 3.612], [11.367, 3.507, 3.881], [3.707, 9.329, 11.48], [5.769, 11.283, 11.183], [3.19, 11.209, 7.907], [9.714, 2.582, 7.326], [1.154, 1.764, 8.39], [7.001, 0.598, 3.757], [9.604, 8.41, 2.221], [5.569, 6.53, 5.618], [4.371, 3.056, 4.47], [0.911, 8.243, 8.997], [2.094, 7.033, 0.479], [11.734, 5.515, 5.082], [10.966, 5.23, 0.934], [12.106, 1.486, 4.802], [10.442, 8.088, 10.761], [8.423, 4.028, 10.01], [7.556, 5.73, 8.732], [6.443, 4.108, 0.695], [12.029, 4.907, 9.837], [3.949, 7.79, 6.637], [5.617, 9.508, 1.333], [9.045, 9.278, 7.859], [8.142, 1.874, 9.003], [8.119, 10.919, 11.535], [4.336, 6.519, 1.13], [12.049, 3.534, 7.978], [4.803, 9.613, 7.732], [6.905, 8.287, 4.71], [0.72, 2.171, 0.745], [5.772, 9.167, 9.73], [10.7, 2.305, 0.361], [1.7, 1.498, 6.123], [7.908, 9.132, 0.707], [6.136, 1.264, 0.922], [8.329, 7.477, 11.481], [6.145, 11.297, 6.806], [5.142, 11.731, 4.74], [7.622, 4.635, 2.691], [7.897, 10.07, 6.017], [3.28, 4.362, 2.855], [10.424, 7.671, 6.893], [1.68, 5.212, 11.112]]}}, "run_times": ["melt and quenches on learned NEPs in LAMMPS, and an anneal on PET-MAD-S 1.6, 6 runs (105 to 108 atoms): 3,809 to 4,463 s each on 4 vCPUs (AMD EPYC).", "r²SCAN+rVV10 relaxation in VASP, 6 runs (105 to 108 atoms): 704 to 1,943 s each on 16 vCPUs (AMD EPYC, Intel Xeon).", "r²SCAN response to a field in VASP, 3 runs (105 to 108 atoms): 1,631 to 4,186 s each on 16 vCPUs (AMD EPYC).", "r²SCAN+rVV10 force constants in VASP, 3 runs (105 to 108 atoms): 809 to 1,386 s each on 16 vCPUs (AMD EPYC).", "r²SCAN+rVV10 elastic constants in VASP, 6 runs (105 to 108 atoms): 846 to 1,785 s each on 16 vCPUs (AMD EPYC, Intel Xeon).", "HSE06 levels in VASP, 4 runs (105 to 108 atoms): 172 to 218 s each on 16 vCPUs (AMD EPYC).", "r²SCAN optical spectrum in VASP, 4 runs (105 to 108 atoms): 563 to 827 s each on 16 vCPUs (AMD EPYC, Intel Xeon).", "r²SCAN response to a field in VASP (again, by damped steps, as the Born charges had missed their sum rule) (105 atoms): 3,901 s on 16 vCPUs (AMD EPYC).", "r²SCAN response to a field in VASP, with no result: 116 s on 16 vCPUs (AMD EPYC)."]}